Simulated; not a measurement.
{"formula": "Pd3P2S8", "space_group": "P-3m1", "property": "relaxed structure and ground state", "method": {"name": "vdW-DF2", "program": "VASP 6.6.1", "in_general": "The crystal is relaxed with density functional theory in VASP, a plane-wave PAW code, using vdW-DF2, a nonlocal van der Waals functional, with spin. DFT starts from a learned potential's guess (PET-MAD or PET-OMat) where that lies near the starting structure, and from the starting structure too where the guess goes far. A few collinear magnetic orders are tried wherever a moment survives, and the relaxation keeps the starting symmetry unless such an order lowers it. All this is at 0 K, for perfectly ordered crystals, without zero-point energy, spin–orbit coupling or a Hubbard U. VASP gives the energies, forces and stresses, and our own optimiser moves the atoms and the cell, with the stress corrected for the finite cutoff."}, "structure": {"cell": {"a": 7.246, "c": 7.527}, "sites": [["Pd", "3e", 0.5, 0, 0], ["P", "2d", "1/3", "2/3", 0.3294], ["S", "2d", "1/3", "2/3", 0.5869], ["S", "6i", 0.1832, 0.8168, 0.1843]], "relaxed_in": "vdW-DF2", "starting_structure": "a measured one from the Crystallography Open Database", "before_relaxation": {"space_group": "P-3m1", "cell": {"a": 6.836, "c": 7.239}, "sites": [["Pd", "3e", 0.5, 0, 0], ["P", "2d", "1/3", "2/3", 0.3], ["S", "2d", "1/3", "2/3", 0.58], ["S", "6i", 0.174, 0.826, 0.177]]}}, "values": {"volume_Å3_per_atom": 26.33, "density_g_per_cm3": 3.09, "formation_energy_eV_per_atom": -0.313, "band_gap_eV": 1.34, "least_direct_gap_eV": 1.42, "magnetic_order": "none"}, "measured": ["Measured at an unlisted temperature: a = 6.836 Å and c = 7.239 Å (Bither et al., Journal of Solid State Chemistry 3, 300, 1971; COD 1527147). The relaxed volume is 16.8% larger. In the measured cell, the relaxed fractional coordinates put every atom within 0.22 Å of its measured place."], "notes_on_the_results": {"notes": ["Relaxed Pd₃P₂S₈: space group P-3m1, 13 atoms in the primitive cell, 26.33 Å³ per atom, 3.09 g/cm³", "Neighbours: Pd has 4 S at 2.43 Å [PdS₄ square, angles 84 to 96°]. P has 4 S (1 at 1.94 and 3 at 2.18 Å). S1 has 1 P at 1.94 Å. S2 has 1 P at 2.18 Å and 2 Pd at 2.43 Å. The shortest Pd–Pd distance is 3.62 Å.", "The strongest bonds, judged by their lengths, form layers, and the shortest contact between those is Pd–S at 3.75 Å.", "DFT ends in this structure both from the starting structure and from a learned potential's guess.", "Formation energy: −0.313 eV per atom, from fcc Pd (space group Fm-3m, ferromagnetic in vdW-DF2, unlike the real metal), black P (space group Cmce; measured enthalpies start from red P or else from white P, which lies higher) and orthorhombic S₈ (space group Fddd).", "Magnetism: no moments survive from a start with parallel spins.", "Band gap (vdW-DF2): 1.34 eV, indirect, from A to K. The least direct gap is 1.42 eV, at K."]}, "run_times": {"this_calculation": ["VASP, vdW-DF2 single point, 2 runs (13 atoms, 18 k-points, spin-polarised, light settings): 72 s to 1.9 min each on 16 vCPUs (AMD EPYC).", "The learned potential PET-OMat, finite-difference Hessian to precondition DFT's relaxation, 4 runs (13 atoms): 8 to 9 s each on 4 vCPUs (AMD EPYC), summing to 33 s.", "VASP, vdW-DF2 relaxation, 4 runs (13 atoms): from 2.2 min (18 k-points, 3 steps) to 5.5 min (18 k-points, 8 steps) on 16 vCPUs, summing to 14 min.", "VASP, vdW-DF2 single point with band energies (13 atoms, 36 k-points, bands at 58 k-points): 2.3 min on 16 vCPUs (Intel Xeon).", "Together these used 5.2 vCPU-hours."]}}